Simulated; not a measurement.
{"formula": "Sm2MoO6", "space_group": "C2/c", "property": "effective masses", "method": {"name": "r²SCAN without spin–orbit coupling or phonons, as the bare bands' conductivity masses, averaged over each edge's carriers at 300 K", "program": "Our DFT code and BoltzTraP2 26.3.1"}, "notes": ["A carrier's mass is the harmonic mean over directions.", "The distance to the next band is the least at one k-point, among the states within 0.1 eV of the edge.", "Real 4f levels, which are left out, can lie within the gap, and then take the place of a band edge.", "Values are capped at 50 mₑ. A heavier mass is only rough, and the interpolation's noise can make it far too light.", "Coordinates of k are in the reciprocal axes of the conventional cell.", "The remaining notes are on the crystal's structure and ground state.", "Sm is calculated as trivalent, with its 4f electrons held in the core, so their moment and levels are left out. Its PAW file is pslibrary's, regenerated with an added f projector that was set by agreement with VASP.", "Sm's empty 4f level may really lie below the conduction band, and narrow the gap.", "The gap in r²SCAN is usually too narrow, unless a real 4f level lies inside it."], "caution": "Some of these results are doubtful; see the notes after them.", "values": {"electron_mass_mₑ": 9.5, "electron_masses_by_direction_mₑ": {"at 8° from c": 4.2, "at 8° from the normal to the bc plane": 22, "along b": 31}, "electron_density_of_states_mass_mₑ": 11, "effective_density_of_conduction_states_at_300_K_per_cm3": 9.7e+20, "conduction_bottom_at": "zone-boundary point k = (0.5, 0.5, −0.5)", "distance_to_the_next_conduction_band_eV": 0.0, "hole_mass_mₑ": 2.5, "hole_masses_by_direction_mₑ": {"along c": 0.85, "normal to the bc plane": "over 50", "along b": "over 50"}, "hole_density_of_states_mass_mₑ": 5.9, "effective_density_of_valence_states_at_300_K_per_cm3": 3.6e+20, "valence_top_at": "Γ", "distance_to_the_next_valence_band_eV": 0.28}, "structure": {"cell": {"a": 16.617, "b": 11.277, "c": 5.465, "beta": 108.17}, "sites": [["Sm", "4e", 0, 0.1098, 0.25], ["Sm", "4e", 0, 0.6336, 0.25], ["Sm", "8f", 0.1703, 0.1167, 0.8813], ["Mo", "8f", 0.1537, 0.3577, 0.4392], ["O", "8f", 0.0742, 0.2379, 0.5849], ["O", "8f", 0.0808, 0.4659, 0.4824], ["O", "8f", 0.0923, 0.017, 0.0795], ["O", "8f", 0.1063, 0.2796, 0.1388], ["O", "8f", 0.2276, 0.2981, 0.7337], ["O", "8f", 0.2325, 0.4457, 0.3618]], "relaxed_in": "r²SCAN", "starting_structure": "a calculated one from the Materials Project"}, "ground_state": {"method": "r²SCAN", "program": "our DFT code", "energy_above_hull_meV_per_atom": 0, "magnetic_order_without_4f_moments": "none"}, "notes_on_the_results": {"notes": ["Holes, whose edge lies at Γ: 0.85 mₑ along c, 140 normal to the bc plane and 230 along b, with a harmonic mean of 2.52. Their density-of-states mass, with all bands and valleys, is 5.91 mₑ. At the edge's own wavevector, the next band lies 0.29 eV lower. Among the states within 0.1 eV of the edge, that vertical distance falls to about 0.28 eV."], "on_the_method": {"known_error": "We have no test on bands as narrow as its electrons', whose masses depend strongly on the functional, and whose real carriers often hop as small polarons."}}, "run_times": {"this_property": ["Our DFT code, r²SCAN single point with band energies, 5 runs (36 atoms, 24 k-points): from 19 s (bands at 37 k-points) to 89 s (bands at 320 k-points) on 16 vCPUs (AMD EPYC), summing to 4.5 min.", "BoltzTraP2, band interpolation and Boltzmann transport (36 atoms, 9 bands, 513 irreducible k-points): 8 s on 4 vCPUs (AMD EPYC).", "Together these used 73 vCPU-minutes."]}}